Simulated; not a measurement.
{"title": "First ligand exchange, on hydroxylated α-Al₂O₃(0001), with 15.3 bridging OH per nm²: ZnEt₂ binds at O–H and loses Et as C₂H₆", "sort": "first ligand exchange", "process": "Steps of this sort occur in a precursor's half-cycle of atomic layer deposition. These molecules and this surface are one of many combinations that were calculated for comparison, and need not be a working process.", "equation": "O–H* + ZnEt₂ → O–ZnEt* + C₂H₆", "notation": "A star marks what is bound to the surface. Et is ethyl.", "surface": "hydroxylated α-Al₂O₃(0001), with 15.3 bridging OH per nm²", "molecules": ["ZnEt₂, diethylzinc (DEZ)", "C₂H₆, ethane"], "series": [{"series": "on several surfaces: ZnEt₂ binds at X–H and loses Et as C₂H₆", "what_changes": "the surface", "here": "hydroxylated α-Al₂O₃(0001), with 15.3 bridging OH per nm²"}, {"series": "on hydroxylated α-Al₂O₃(0001), with 15.3 bridging OH per nm²: ZnL₂ binds at O–H and loses L as HL", "what_changes": "the ligand L", "here": "Et"}, {"series": "on hydroxylated α-Al₂O₃(0001), with 15.3 bridging OH per nm²: ZnEt₂ loses one Et after another, the first as it arrives from the gas", "what_changes": "the number of ligands already lost", "here": 0}], "method": {"slab": "The slab was cut from the bulk crystal, with 4 Al–O₃–Al layers, of which the lowest is held. Each outer Al was replaced by three H. Its back is bare and relaxed. The cell has r²SCAN+rVV10's own lattice constants. For this record DFT relaxed all but the 35 held atoms of the slab's 154 (Al₄₉H₂₁O₈₄), in a periodic cell of 12.58 by 12.58 Å at 120° (1.37 nm²) that is 27.5 Å high.", "dft": "Plane-wave PAW DFT in our DFT code, with a cutoff of 540 eV (around which the plane waves fade out), the Γ point alone, Gaussian smearing of 0.01 eV and a dipole correction. Each gas is one molecule in a box, at the same cutoff. Structures were converged on r²SCAN+rVV10's own forces, to 0.03 eV/Å unless a doubt says otherwise, by our optimiser, in which a learned potential only chooses the next point. Each energy is then a single point with a search for lower electronic states, magnetic ones included. The values in HSE06-D3(BJ), rev-vdW-DF2, RPBE and ωB97M-V are such single points on r²SCAN+rVV10's structures, and not those methods' own minima or saddles. RPBE has no dispersion term, so can put a state that dispersion binds, as it does a large adsorbed molecule, far too high.", "search": "Paths were searched with the potential PET-MAD (PET-MAD-S 1.6, learned from r²SCAN without spin), with D3(BJ) added. From 28 choices of reacting atoms it relaxed 216 poses with the bonds half made, tried to climb from 32 of them to saddles, and drove the bonds from 20 other starts, and found 48 paths, repeats included. The choices were of these sorts: at an OH bonded to two Al, with that group's own hydrogen; at an OH bonded to two Al, with the proton of a neighbour, an OH bonded to two Al; at an OH bonded to two Al, with that group's own hydrogen, from a start that also touches an OH bonded to two Al. A second learned potential made 192 further searches for saddles and relaxed 200 poses of the adsorbed gas. 11 of the lowest paths were then tried in DFT. The record gives one that runs downhill from the gas if there is one, and otherwise the lowest, preferring those without side reactions. Each saddle has a negative curvature in DFT, and was followed down on both sides. A lower path, or another reaction altogether, may exist. Any barrier between the gas and the path's start wasn't searched for in DFT.", "zero_point_terms": "They are harmonic, from the vibrations of 18 atoms at and around the reacting bonds, with all the others held. Each is for r²SCAN+rVV10's own states, and needn't suit a method whose value is between others. None is given for a value whose free molecule isn't wholly among those atoms.", "warnings": "The optimiser's points go through the program's interface for dynamics, which can warn of a trajectory's energy whenever the search jumps to an unrelated structure. A real change of electronic state at a given structure shows against its single point, and is then listed as a doubt."}, "known_errors": ["This sort of step missed our check against measurements. Against 4 measured apparent activation energies, of silanes with silica's OH and of water with Al–CH₃, with zero-point terms added, r²SCAN+rVV10 was off by 0.27 eV on average (31% of their mean size), and too low in 2. On the same structures the error was 0.26 eV (30%) in HSE06-D3(BJ), 0.28 eV (33%) in rev-vdW-DF2, 0.48 eV (56%) in RPBE. Of 5 differences over 0.3 eV between those cases, r²SCAN+rVV10 had the right sign in 3, and was off by 0.45 eV (55%) on average. One reference was measured in supercritical CO₂, and one is our slope through two measured rates. No barrier of a metal precursor, or on a nitride, was checked. As a rough test of energies, one molecule's ligand exchanges in r²SCAN+rVV10 released this share of a whole cycle's measured heat, which includes the film's condensation: 72% for Al₂O₃.", "In 97 random steps of this kind, searched with one potential, a second search with twice the tries found a path more than 0.1 eV lower, or one with no barrier, in 16, where barriers averaged 0.9 eV. Three slower ones hadn't ended, and neither search can find a mechanism that wasn't among its routes.", "On our structures, mostly of non-metals, VASP's single points repeated 133 of r²SCAN+rVV10's barriers to 0.008 eV on average (1% of their mean size), and 159 reaction energies to 0.012 eV (1%). A finer k-mesh moved such values by under 0.01 eV on average (under 1%), and by 0.17 eV at most.", "Energies are electronic ones, extrapolated to no smearing, with no zero-point, thermal or entropy terms and no spin–orbit coupling. They hold for this slab and coverage, and the slab's size wasn't varied for this case."], "reacting_bonds": {"site_and_mechanism": "at an OH bonded to two Al, with the proton of a neighbour, an OH bonded to two Al", "bonds_to_form": ["H141–C157", "Zn155–O114"], "bonds_to_break": ["O121–H141", "Zn155–C157"]}, "outcome": "One saddle was found on the path.", "values": [{"quantity": "barrier", "definition": "The energy of the saddle less that of the path's start.", "eV": {"r²SCAN+rVV10": 0.62, "HSE06-D3(BJ)": 0.68, "rev-vdW-DF2": 0.62, "RPBE": 0.69, "ωB97M-V": 0.76}, "agreement": "The slab's 4 methods with dispersion span 0.14 eV, or 23% of r²SCAN+rVV10's value.", "zero_point_term_to_add_eV": {"r²SCAN+rVV10": -0.13}}, {"quantity": "saddle's energy from the gas", "definition": "The energy of the saddle less that of the reactants apart. It's negative where the saddle lies below the gas's level.", "eV": {"r²SCAN+rVV10": -0.3, "HSE06-D3(BJ)": -0.33, "rev-vdW-DF2": -0.03, "RPBE": 1.17, "ωB97M-V": -0.16}, "agreement": "The slab's 4 methods with dispersion agree on the sign, and span 0.30 eV, or 100% of r²SCAN+rVV10's value. RPBE, without dispersion, has the opposite sign to r²SCAN+rVV10."}, {"quantity": "reverse barrier", "definition": "The energy of the saddle less that of the path's end.", "eV": {"r²SCAN+rVV10": 1.64, "HSE06-D3(BJ)": 1.67, "rev-vdW-DF2": 1.63, "RPBE": 1.9, "ωB97M-V": 1.75}, "agreement": "The slab's 4 methods with dispersion span 0.12 eV, or 7% of r²SCAN+rVV10's value.", "zero_point_term_to_add_eV": {"r²SCAN+rVV10": -0.13}}, {"quantity": "largest rise", "definition": "Each method's own largest rise from one state to a later one, between the reactants and the products, among the states that it calculated. In r²SCAN+rVV10 it's from the path's start to the saddle.", "eV": {"r²SCAN+rVV10": 0.62, "HSE06-D3(BJ)": 0.68, "rev-vdW-DF2": 0.62, "RPBE": 1.17, "ωB97M-V": 0.76}, "agreement": "The slab's 4 methods with dispersion span 0.14 eV, or 23% of r²SCAN+rVV10's value.", "zero_point_term_to_add_eV": {"r²SCAN+rVV10": -0.13}}, {"quantity": "adsorption energy", "definition": "The energy of the path's start less that of the reactants apart. It's negative where the gas binds, before it reacts. Only places near the reacting sites were searched.", "eV": {"r²SCAN+rVV10": -0.92, "HSE06-D3(BJ)": -1.01, "rev-vdW-DF2": -0.64, "RPBE": 0.48, "ωB97M-V": -0.93}, "agreement": "The slab's 4 methods with dispersion agree on the sign, and span 0.37 eV, or 40% of r²SCAN+rVV10's value. RPBE, without dispersion, has the opposite sign to r²SCAN+rVV10."}, {"quantity": "reaction energy", "definition": "The energy of the products apart less that of the reactants apart. It's negative where the step releases energy. The surface after was relaxed from this path's end, and may not be in its lowest form.", "eV": {"r²SCAN+rVV10": -1.65, "HSE06-D3(BJ)": -1.68, "rev-vdW-DF2": -1.42, "RPBE": -0.92, "ωB97M-V": -1.61}, "agreement": "The slab's 4 methods with dispersion agree on the sign, and span 0.26 eV, or 16% of r²SCAN+rVV10's value. RPBE, without dispersion, has the same sign as r²SCAN+rVV10."}, {"quantity": "reaction energy before anything leaves", "definition": "The energy of the path's end less that of the reactants apart.", "eV": {"r²SCAN+rVV10": -1.93, "HSE06-D3(BJ)": -1.99, "rev-vdW-DF2": -1.66, "RPBE": -0.73, "ωB97M-V": -1.92}, "agreement": "The slab's 4 methods with dispersion agree on the sign, and span 0.33 eV, or 17% of r²SCAN+rVV10's value. RPBE, without dispersion, has the same sign as r²SCAN+rVV10."}, {"quantity": "desorption energy of what leaves", "definition": "The energy of the products apart less that of the path's end. It includes the surface's relaxation afterwards, and no barrier to it was searched for.", "eV": {"r²SCAN+rVV10": 0.29, "HSE06-D3(BJ)": 0.31, "rev-vdW-DF2": 0.24, "RPBE": -0.19, "ωB97M-V": 0.3}, "agreement": "The slab's 4 methods with dispersion agree on the sign, and span 0.07 eV, or 24% of r²SCAN+rVV10's value. RPBE, without dispersion, has the opposite sign to r²SCAN+rVV10.", "zero_point_term_to_add_eV": {"r²SCAN+rVV10": -0.04}}], "rate_constants": {"about": "log₁₀ of rates in s⁻¹ over one saddle at one site, by harmonic transition-state theory. Each takes its method's energies, and r²SCAN+rVV10's quantum vibrations of the atoms that the zero-point terms cover, with those under 50 cm⁻¹ raised to that. The spread is that of the methods with dispersion. It isn't the whole error, since tunnelling, other paths, anharmonic motion and the other atoms' entropy are left out. None is given where a barrier is too low for the theory, or from a molecule that the method binds by under 3kT. They haven't been checked against measurements, and aren't rates of growth or etching.", "tables": [{"of": "From the path's start over the saddle. The molecule can desorb instead, so this doesn't rank gases by how readily they react.", "rates": [{"celsius": 100, "log10_per_second": {"r²SCAN+rVV10": 6.0, "HSE06-D3(BJ)": 5.1, "rev-vdW-DF2": 6.0, "RPBE": null, "ωB97M-V": 4.0}, "spread_in_decades": 2.0}, {"celsius": 200, "log10_per_second": {"r²SCAN+rVV10": 7.4, "HSE06-D3(BJ)": 6.8, "rev-vdW-DF2": 7.5, "RPBE": null, "ωB97M-V": 5.9}, "spread_in_decades": 1.6}, {"celsius": 300, "log10_per_second": {"r²SCAN+rVV10": 8.4, "HSE06-D3(BJ)": 7.8, "rev-vdW-DF2": 8.4, "RPBE": null, "ωB97M-V": 7.1}, "spread_in_decades": 1.3}, {"celsius": 400, "log10_per_second": {"r²SCAN+rVV10": 9.1, "HSE06-D3(BJ)": 8.6, "rev-vdW-DF2": 9.1, "RPBE": null, "ωB97M-V": 8.0}, "spread_in_decades": 1.1}]}, {"of": "Backwards from the path's end over the saddle. The molecule can desorb instead, so this doesn't rank gases by how readily they react.", "rates": [{"celsius": 100, "log10_per_second": {"r²SCAN+rVV10": -8.6, "HSE06-D3(BJ)": -9.0, "rev-vdW-DF2": -8.5, "RPBE": null, "ωB97M-V": -10.1}, "spread_in_decades": 1.6}, {"celsius": 200, "log10_per_second": {"r²SCAN+rVV10": -4.3, "HSE06-D3(BJ)": -4.6, "rev-vdW-DF2": -4.2, "RPBE": null, "ωB97M-V": -5.5}, "spread_in_decades": 1.3}, {"celsius": 300, "log10_per_second": {"r²SCAN+rVV10": -1.5, "HSE06-D3(BJ)": -1.8, "rev-vdW-DF2": -1.4, "RPBE": null, "ωB97M-V": -2.5}, "spread_in_decades": 1.1}, {"celsius": 400, "log10_per_second": {"r²SCAN+rVV10": 0.5, "HSE06-D3(BJ)": 0.2, "rev-vdW-DF2": 0.5, "RPBE": null, "ωB97M-V": -0.4}, "spread_in_decades": 0.9}]}]}, "notes": ["A separate search over sites and conformers found no product of this equation alone that lies more than 0.05 eV below this path's.", "The first path began above the adsorbed complex, and had its top at -0.22 eV from the reactants apart in r²SCAN+rVV10. So the potential also drove the step's bonds from that complex, and DFT tried the lowest of those paths. This record gives the second path. The first's last energy is -1.66 eV."], "states": {"about": "All of these are r²SCAN+rVV10's, unless a key names another method. An atom's number is its place in the cell, and a bonded neighbour is any atom within about 1.3 times the sum of the covalent radii, which at a saddle can be a mere contact. Energies count from the surface before the step, with any arriving gas far away. An imaginary wavenumber is from DFT's curvature along a direction that the optimiser's model gave, so its size is a lower limit. Stiff vibrations are the harmonic ones above 1300 cm⁻¹, of the atoms around the reacting bonds alone. A slab's gap and edges are those of the whole thin slab at its k-points, surface states and underside included, so they aren't the material's own. Where a molecule has no bound empty level, its LUMO is a state of its box. The dipole is the whole cell's, and is positive where its positive end is on top.", "in_order": [{"state": "the surface before the step", "is": "a minimum", "lengths_Å": {"O121–H141": 0.96}, "stiff_vibrations_per_cm": [3837, 3897], "bonded_neighbours_Å": {"O114": "H135 0.96, Al110 1.83, Al100 1.94", "O121": "H141 0.96, Al107 1.82, Al100 1.93", "H141": "O121 0.96"}, "bader_charges_e": {"O114": -1.43, "O121": -1.44, "H141": 0.57}, "gap_eV": {"r²SCAN+rVV10": 5.0, "HSE06-D3(BJ)": 5.69}, "band_edges_from_the_vacuum_eV": {"r²SCAN+rVV10": {"highest_filled": -5.57, "lowest_empty": -0.57}, "HSE06-D3(BJ)": {"highest_filled": -6.32, "lowest_empty": -0.63}}, "dipole_e_Å": 0.84}, {"state": "the arriving gas", "is": "a molecule of ZnC₄H₁₀", "lengths_Å": {"Zn155–C157": 1.93}, "bonded_neighbours_Å": {"Zn155": "C164 1.93, C157 1.93", "C157": "H162 1.10, H161 1.10, C156 1.53, Zn155 1.93"}, "bader_charges_e": {"Zn155": 0.78, "C157": -0.31}, "homo_lumo_gap_eV": {"r²SCAN+rVV10": 5.15, "HSE06-D3(BJ)": 5.59}}, {"state": "the path's start", "is": "a minimum", "energy_eV": -0.92, "lengths_Å": {"H141–C157": 2.01, "Zn155–O114": 2.33, "O121–H141": 0.97, "Zn155–C157": 2.0}, "bonded_neighbours_Å": {"O114": "H135 0.97, Al110 1.83, Al100 1.99", "O121": "H141 0.97, Al107 1.81, Al100 1.89", "H141": "O121 0.97", "Zn155": "C164 1.99, C157 2.00", "C157": "H162 1.10, H161 1.10, C156 1.54, Zn155 2.00"}, "bader_charges_e": {"O114": -1.45, "O121": -1.49, "H141": 0.6, "Zn155": 0.93, "C157": -0.34, "sum over the atoms from the gas": -0.03}, "gap_eV": {"r²SCAN+rVV10": 3.91, "HSE06-D3(BJ)": 4.44}, "dipole_e_Å": 0.24}, {"state": "the saddle", "is": "a saddle", "energy_eV": -0.3, "lengths_Å": {"H141–C157": 1.33, "Zn155–O114": 2.08, "O121–H141": 1.34, "Zn155–C157": 2.21}, "angles_deg": {"O121–H141–C157": 163, "Zn155–C157–H141": 63, "C157–Zn155–O114": 106}, "imaginary_wavenumber_per_cm": 957, "bonded_neighbours_Å": {"O114": "H135 0.97, Al110 1.84, Al100 2.05, Zn155 2.08", "O121": "Al107 1.76, Al100 1.82", "H141": "C157 1.33", "Zn155": "C164 1.97, C157 2.21, O114 2.08, O128 2.08", "C157": "H161 1.10, H162 1.10, H141 1.33, C156 1.53, Zn155 2.21"}, "bader_charges_e": {"O114": -1.44, "O121": -1.57, "H141": 0.39, "Zn155": 1.07, "C157": -0.33}, "gap_eV": {"r²SCAN+rVV10": 4.05, "HSE06-D3(BJ)": 4.65}, "dipole_e_Å": 0.43, "other_bonds_since_the_reactants": "O128–Zn155 formed"}, {"state": "the path's end", "is": "a minimum", "energy_eV": -1.93, "lengths_Å": {"H141–C157": 1.09, "Zn155–O114": 2.25, "O121–H141": 3.21, "Zn155–C157": 3.75}, "bonded_neighbours_Å": {"O114": "H135 0.97, Al110 1.82, Al100 2.01, Zn155 2.25", "O121": "Al107 1.77, Al100 1.87, Zn155 1.86", "H141": "C157 1.09", "Zn155": "O121 1.86, O128 2.21, O114 2.25, C164 1.93", "C157": "H162 1.09, H141 1.09, H161 1.09, C156 1.53"}, "bader_charges_e": {"O114": -1.46, "O121": -1.56, "H141": 0.0, "Zn155": 1.06, "C157": 0.04}, "gap_eV": {"r²SCAN+rVV10": 4.63, "HSE06-D3(BJ)": 5.17}, "dipole_e_Å": 0.45, "other_bonds_since_the_reactants": "O121–Zn155 and O128–Zn155 formed"}, {"state": "the surface after the step", "is": "a minimum", "lengths_Å": {"Zn155–O114": 2.26}, "stiff_vibrations_per_cm": [1452, 3001, 3049, 3665], "bonded_neighbours_Å": {"O114": "H135 0.97, Al110 1.82, Al100 2.01, Zn155 2.26", "O121": "Al107 1.77, Al100 1.87, Zn155 1.86", "Zn155": "O121 1.86, O128 2.21, O114 2.26, C164 1.93"}, "bader_charges_e": {"O114": -1.46, "O121": -1.56, "Zn155": 1.06}, "gap_eV": {"r²SCAN+rVV10": 4.6, "HSE06-D3(BJ)": 5.14}, "band_edges_from_the_vacuum_eV": {"r²SCAN+rVV10": {"highest_filled": -5.52, "lowest_empty": -0.92}, "HSE06-D3(BJ)": {"highest_filled": -6.1, "lowest_empty": -0.96}}, "dipole_e_Å": 0.44, "other_bonds_since_the_reactants": "O121–Zn155 and O128–Zn155 formed"}, {"state": "the leaving gas", "is": "a molecule of C₂H₆", "lengths_Å": {"H141–C157": 1.09}, "bonded_neighbours_Å": {"H141": "C157 1.09", "C157": "H162 1.09, H161 1.09, H141 1.09, C156 1.52"}, "bader_charges_e": {"H141": -0.02, "C157": 0.06}, "homo_lumo_gap_eV": {"r²SCAN+rVV10": 8.37, "HSE06-D3(BJ)": 8.77}}]}, "structures": {"about": "Positions in Å of the reacting groups and the atoms that hold them, with the vacuum along +z. The slab is periodic in its plane, so two bonded atoms may be printed a cell apart. The minima and saddles are r²SCAN+rVV10's.", "the path's start": "Al100 1.78 5.19 11.39; Al107 -0.92 4.69 11.72; Al110 2.73 7.80 11.72; O114 1.67 6.68 12.71; O121 0.63 4.26 12.55; O128 3.19 4.68 12.65; H135 0.87 7.20 12.85; H141 0.77 4.53 13.47; Zn155 2.48 5.65 14.64; C156 0.97 3.28 15.73; C157 0.86 4.79 15.46; H158 1.91 3.03 16.23; H159 0.93 2.70 14.81; H160 0.16 2.91 16.38; H161 -0.11 5.03 15.02; H162 0.84 5.32 16.43; C163 3.87 8.01 15.78; C164 4.07 6.53 15.43; H165 4.74 8.47 16.27; H166 3.02 8.14 16.47; H167 3.63 8.62 14.90; H168 5.01 6.40 14.87; H169 4.26 5.98 16.36", "the saddle": "Al100 1.74 5.16 11.39; Al107 -0.87 4.68 11.76; Al110 2.74 7.81 11.71; O114 1.66 6.72 12.72; O121 0.65 4.29 12.56; O128 3.22 4.69 12.64; H135 0.86 7.24 12.86; H141 0.83 4.54 13.86; Zn155 2.43 5.63 14.32; C156 1.17 3.12 15.66; C157 0.73 4.50 15.19; H158 2.26 3.08 15.81; H159 0.92 2.37 14.90; H160 0.70 2.82 16.60; H161 -0.36 4.55 15.09; H162 0.95 5.26 15.96; C163 3.38 7.91 15.92; C164 3.70 6.44 15.60; H165 4.10 8.36 16.61; H166 2.39 8.00 16.40; H167 3.33 8.54 15.02; H168 4.72 6.36 15.21; H169 3.70 5.86 16.52", "the path's end": "Al100 1.75 5.18 11.36; Al107 -0.88 4.68 11.76; Al110 2.73 7.79 11.72; O114 1.62 6.70 12.66; O121 0.64 4.29 12.59; O128 3.17 4.67 12.64; H135 0.83 7.25 12.74; H141 -1.21 4.89 15.13; Zn155 1.52 4.96 14.09; C156 -0.99 2.88 15.96; C157 -1.71 4.22 15.84; H158 0.02 3.02 16.36; H159 -0.87 2.38 14.99; H160 -1.52 2.20 16.62; H161 -2.74 4.09 15.49; H162 -1.75 4.72 16.80; C163 1.37 7.01 16.07; C164 1.85 5.56 15.90; H165 1.59 7.41 17.07; H166 0.28 7.09 15.93; H167 1.83 7.68 15.34; H168 2.92 5.50 16.10; H169 1.37 4.92 16.64"}, "run_times": ["search for the step's paths with the learned potential PET-MAD and D3(BJ) (169 atoms): 3,245 s on 16 vCPUs (AMD EPYC).", "first guesses at the step's saddles with the learned potential PET-MAD and D3(BJ) (169 atoms): 406 s on 16 vCPUs (AMD EPYC).", "searches for saddles and their ends with a learned potential, and not DFT, 3 runs (169 atoms): 36 to 250 s each on one shared H100.", "turning groups about their bonds, with no energies: 2 s on 4 vCPUs (Intel Xeon).", "relaxations with a learned potential, and not DFT, 2 runs (161 to 169 atoms): 41 to 47 s each on one shared H100.", "checks of the proposed structures with the learned potential PET-MAD and D3(BJ), 2 runs (169 atoms): 59 to 220 s each on 8 vCPUs (AMD EPYC, Intel Xeon).", "r²SCAN+rVV10 relaxation in our DFT code, with the learned potential PET-MAD choosing the steps, 13 runs (154 to 169 atoms): 34 to 214 s each on 16 vCPUs (AMD EPYC, AMD EPYC 9755, Intel Xeon).", "r²SCAN+rVV10 single point in our DFT code, with a search for lower electronic states, 19 runs (154 to 169 atoms): 51 to 160 s each on 16 vCPUs (AMD EPYC, AMD EPYC 9755, Intel Xeon, Intel Xeon 6975P-C).", "r²SCAN+rVV10 relaxation of a molecule in our DFT code, with the learned potential PET-MAD choosing the steps, 4 runs (8 to 15 atoms): 30 to 37 s each on 8 vCPUs (AMD EPYC, AMD EPYC 9755).", "r²SCAN+rVV10 single point of a molecule in our DFT code, with a search for lower electronic states, 4 runs (8 to 15 atoms): 25 to 46 s each on 8 vCPUs (AMD EPYC, AMD EPYC 9755).", "r²SCAN+rVV10 search for saddles and their ends in our DFT code, with the learned potential PET-MAD choosing the steps, 2 runs (169 atoms): 778 to 1,288 s each on 16 vCPUs (AMD EPYC, AMD EPYC 9755).", "search for the lowest product with the learned potential PET-MAD and D3(BJ) (169 atoms): 474 s on 16 vCPUs (AMD EPYC).", "relaxations with the learned potential PET-MAD and D3(BJ) (161 atoms): 236 s on 16 vCPUs (AMD EPYC).", "rev-vdW-DF2 single point of a molecule in our DFT code, with a search for lower electronic states, 3 runs (8 to 15 atoms): 15 to 21 s each on 8 vCPUs (AMD EPYC).", "RPBE single point of a molecule in our DFT code, with a search for lower electronic states, 3 runs (8 to 15 atoms): 11 to 12 s each on 8 vCPUs (AMD EPYC, Intel Xeon).", "HSE06-D3(BJ) single point of a molecule in our DFT code, with a search for lower electronic states, 3 runs (8 to 15 atoms): 21 to 31 s each on 8 vCPUs (AMD EPYC, Intel Xeon).", "ωB97M-V single point of a molecule in our DFT code, with a search for lower electronic states, 3 runs (8 to 15 atoms): 48 to 85 s each on 8 vCPUs (AMD EPYC, Intel Xeon).", "rev-vdW-DF2 single point in our DFT code, with a search for lower electronic states (154 atoms): 34 s on 16 vCPUs (AMD EPYC).", "RPBE single point in our DFT code, with a search for lower electronic states (154 atoms): 23 s on 16 vCPUs (AMD EPYC).", "HSE06-D3(BJ) single point in our DFT code, with a search for lower electronic states (154 atoms): 17 s on one H200.", "ωB97M-V single point in our DFT code, with a search for lower electronic states (154 atoms): 31 s on one H200.", "rev-vdW-DF2 single points on 4 structures in our DFT code, with a search for lower electronic states, 2 runs (169 atoms): 272 to 484 s each on 16 vCPUs (AMD EPYC, AMD EPYC 9755).", "RPBE single points on 4 structures in our DFT code, with a search for lower electronic states, 2 runs (169 atoms): 185 to 262 s each on 16 vCPUs (AMD EPYC, AMD EPYC 9755).", "HSE06-D3(BJ) single points on 4 structures in our DFT code, with a search for lower electronic states (169 atoms): 53 s on one H200.", "ωB97M-V single points on 4 structures in our DFT code, with a search for lower electronic states (169 atoms): 95 s on one H200.", "r²SCAN+rVV10 force constants by finite differences in our DFT code, 10 runs (154 to 169 atoms): 368 to 2,192 s each on 16 vCPUs (AMD EPYC, AMD EPYC 9755, Intel Xeon 6975P-C).", "r²SCAN+rVV10 force constants by finite differences in our DFT code, 3 runs (8 to 15 atoms): 136 to 366 s each on 8 vCPUs (AMD EPYC).", "search for paths from the adsorbed complex with the learned potential PET-MAD and D3(BJ) (169 atoms): 3,307 s on 8 vCPUs (AMD EPYC 9755).", "r²SCAN+rVV10 search for a saddle in our DFT code, with the learned potential PET-MAD choosing the steps, 2 runs (169 atoms): 223 to 258 s each on 16 vCPUs (AMD EPYC 9755).", "HSE06-D3(BJ) single points on 4 structures in our DFT code, with a search for lower electronic states (169 atoms): 60 s on one H100.", "ωB97M-V single points on 4 structures in our DFT code, with a search for lower electronic states (169 atoms): 104 s on one H100."]}